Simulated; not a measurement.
{"formula": "Mg2Zn2Sn", "space_group": "Cmmm", "property": "Mössbauer parameters", "of": {"nucleus": "119Sn"}, "method": {"name": "r²SCAN", "program": "dft", "known_error": "In our tests its isomer shifts missed 27 measured ones by 0.12 mm/s on average, and its splittings were typically a quarter off, and too large for tin(II)."}, "notes": ["The parameters are for atoms at rest. Velocities are for the γ ray of 23.87 keV. The splitting has the sign of eQVzz, for the excited level's tabulated quadrupole moment Q of −132 mb (Stone, IAEA, INDC(NDS)-0833, 2021).", "The isomer shift is against CaSnO₃ or SnO₂, from the density at the nucleus by a straight line that is fitted to the measured shifts of 27 sites. How well it ranks similar crystals hasn't been tested.", "Spin–orbit coupling is left out, which can move the gradients at and beside Sn. In our tests it moved some heavy elements' by next to nothing, and Bi's in Bi₂Se₃ by over half.", "The remaining notes are on the crystal's structure and ground state.", "r²SCAN puts grey tin, the reference for Sn, about 0.1 eV per atom too far below white tin, the metal (against the real difference in Mehl et al., arXiv:2010.07168). So a metal's formation energy can be about 0.1 eV too high for each Sn atom, as our fit to measured intermetallics also finds, with a wide scatter. That changes its energy above the hull only where elemental Sn is a competing phase."], "structure": {"cell": {"a": 4.318, "b": 13.642, "c": 3.284}, "sites": [["Mg", "4i", 0, 0.1232, 0], ["Zn", "4j", 0, 0.2951, 0.5], ["Sn", "2c", 0.5, 0, 0.5]], "relaxed_in": "r²SCAN", "starting_structure": "a calculated one from the Alexandria database"}, "values": {"sites": {"Sn": {"isomer_shift_mm_per_s": 2.23, "quadrupole_splitting_mm_per_s": -0.86, "Vzz_1e21_V_per_m2": 10.4, "asymmetry": 0.15, "Vzz_axis": "along c"}}}, "ground_state": {"method": "r²SCAN", "program": "dft", "energy_above_hull_meV_per_atom": 104, "magnetic_order": "none"}, "notes_on_the_results": {"notes": ["By Löwdin's projections, Sn's valence shell holds 1.77 s and 3.73 p electrons, of which the p orbital along the axis of Vzz holds 1.01 electrons, and the two across it 1.36 each on average. These counts move charge from anions to cations, so they compare only between sites with like neighbours, and to about 0.03 electron. In our tests such counts followed large changes of a gradient, but not always those of about 10%. In a few test crystals an s electron was worth about +3.6 mm/s of shift, and a p electron −0.4.", "The remaining notes are on the crystal's structure and ground state.", "The crystal's relaxation began in space group P2/m with 5 atoms in the primitive cell, and ended within 0.03 Å of the higher symmetry of space group Cmmm."]}, "run_times": {"this_property": ["r²SCAN single point with electric field gradients (5 atoms, 4,116 k-points): 11 s on 16 vCPUs (AMD EPYC).", "r²SCAN single point with electric field gradients (5 atoms, 1,950 k-points): 19 s on 4 vCPUs (AMD EPYC).", "r²SCAN single point (5 atoms, 936 k-points): 18 s on 4 vCPUs (AMD EPYC).", "Together these used 5.4 vCPU-minutes."]}}